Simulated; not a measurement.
{"formula": "Ni3Fe2Sb(PO4)6", "space_group": "R3", "property": "electric field gradients and quadrupole couplings", "method": {"name": "r²SCAN+U (U = 2.4 eV on Ni and 2.5 eV on Fe)", "program": "our DFT code", "known_error": "In our tests on 74 crystals, none a known magnet or with a U, 83 quadrupole couplings lay typically 10% from the measured ones, but small ones can be far off, and in four salts with nearly degenerate d orbitals Fe's Mössbauer splittings were mostly 1.6 to 3 times too large."}, "notes": ["The gradients are for atoms at rest. Vzz is the tensor's principal value of largest size. A coupling is the size of eQVzz/h, for the isotope's tabulated quadrupole moment Q (Stone, IAEA, INDC(NDS)-0833, 2021). A site's number counts its element's sites in the structure's order.", "Spin–orbit coupling is left out, which can move the gradients at and beside Sb. In our tests it moved some heavy elements' by next to nothing, and Bi's in Bi₂Se₃ by over half.", "The gradients are those of the magnetic state, whose order, uneven filling of the orbitals or slight distortion can give a site a gradient or an asymmetry that the structure's symmetry forbids. Where it makes a site's atoms differ, the largest is given. An NQR line leaves out the hyperfine field of that order, which would split it.", "The remaining notes are on the crystal's structure and ground state.", "r²SCAN+U can choose the wrong magnetic order, or give one to a crystal that really has none."], "caution": "Some of these results are doubtful; see the notes after them.", "values": {"sites": {"Ni1": {"Vzz_1e21_V_per_m2": 0.78, "asymmetry": 0.0, "isotope": "61Ni", "quadrupole_coupling_size_MHz": 3.06, "highest_NQR_line_MHz": 1.53}, "Ni2": {"Vzz_1e21_V_per_m2": 0.31, "asymmetry": 0.0, "isotope": "61Ni", "quadrupole_coupling_size_MHz": 1.22, "highest_NQR_line_MHz": 0.612}, "Ni3": {"Vzz_1e21_V_per_m2": 0.29, "asymmetry": 0.0, "isotope": "61Ni", "quadrupole_coupling_size_MHz": 1.14, "highest_NQR_line_MHz": 0.571}, "Fe1": {"Vzz_1e21_V_per_m2": -2.42, "asymmetry": 0.0}, "Fe2": {"Vzz_1e21_V_per_m2": -0.41, "asymmetry": 0.0}, "Sb": {"Vzz_1e21_V_per_m2": 0.03}, "P1": {"Vzz_1e21_V_per_m2": 5.14, "asymmetry": 0.72}, "P2": {"Vzz_1e21_V_per_m2": -4.21, "asymmetry": 0.67}, "O1": {"Vzz_1e21_V_per_m2": -9.46, "asymmetry": 0.95, "isotope": "17O", "quadrupole_coupling_size_MHz": 5.86, "highest_NQR_line_MHz": 1.56}, "O2": {"Vzz_1e21_V_per_m2": 10.2, "asymmetry": 0.62, "isotope": "17O", "quadrupole_coupling_size_MHz": 6.34, "highest_NQR_line_MHz": 1.79}, "O3": {"Vzz_1e21_V_per_m2": 9.55, "asymmetry": 0.34, "isotope": "17O", "quadrupole_coupling_size_MHz": 5.91, "highest_NQR_line_MHz": 1.74}, "O4": {"Vzz_1e21_V_per_m2": 14.7, "asymmetry": 0.19, "isotope": "17O", "quadrupole_coupling_size_MHz": 9.11, "highest_NQR_line_MHz": 2.71}, "O5": {"Vzz_1e21_V_per_m2": -12.0, "asymmetry": 0.71, "isotope": "17O", "quadrupole_coupling_size_MHz": 7.4, "highest_NQR_line_MHz": 2.05}, "O6": {"Vzz_1e21_V_per_m2": 9.3, "asymmetry": 0.46, "isotope": "17O", "quadrupole_coupling_size_MHz": 5.76, "highest_NQR_line_MHz": 1.66}, "O7": {"Vzz_1e21_V_per_m2": 10.4, "asymmetry": 0.22, "isotope": "17O", "quadrupole_coupling_size_MHz": 6.44, "highest_NQR_line_MHz": 1.91}, "O8": {"Vzz_1e21_V_per_m2": 10.4, "asymmetry": 0.61, "isotope": "17O", "quadrupole_coupling_size_MHz": 6.47, "highest_NQR_line_MHz": 1.83}}}, "structure": {"cell": {"a": 8.589, "c": 20.149}, "sites": [["Ni", "3a", 0, 0, 0], ["Ni", "3a", 0, 0, 0.2119], ["Ni", "3a", 0, 0, 0.4966], ["Fe", "3a", 0, 0, 0.3548], ["Fe", "3a", 0, 0, 0.864], ["Sb", "3a", 0, 0, 0.7118], ["P", "9b", 0.0049, 0.7069, 0.1043], ["P", "9b", 0.0385, 0.367, 0.2695], ["O", "9b", -0.0024, 0.8265, 0.4267], ["O", "9b", 0.01, 0.1793, 0.2858], ["O", "9b", 0.0022, 0.7965, 0.1671], ["O", "9b", 0.0126, 0.2042, 0.6676], ["O", "9b", 0.0087, 0.8356, 0.7804], ["O", "9b", 0.1315, 0.6714, 0.7078], ["O", "9b", 0.1488, 0.4583, 0.2102], ["O", "9b", 0.1655, 0.4829, 0.5931]], "relaxed_in": "r²SCAN+U (U = 2.4 eV on Ni and 2.5 eV on Fe)", "starting_structure": "a calculated one from the Alexandria database"}, "ground_state": {"method": "r²SCAN+U", "program": "our DFT code", "energy_above_hull_meV_per_atom": 108, "magnetic_order": "ferrimagnetic", "kind_of_order_is_decided_in_this_method": false}, "notes_on_the_results": {"notes": ["By Löwdin's projections, Sb's p orbital along the axis of Vzz holds 0.56 electrons, and the two across it 0.56 each on average. These counts move charge from anions to cations, so they compare only between sites with like neighbours, and to about 0.03 electron. In our tests an imbalance of under 0.2 electron followed the gradient poorly.", "The gradient at Ni1, Ni2 and Ni3 is less sure than the known error says. In our repeats of gradients over 0.3 × 10²¹ V/m² that passed our other checks, our DFT code's and VASP's sizes differed by over a quarter at 17 of 48 sites of Ni and 12 of 44 of Ir, against 4% of all others.", "At Ni1, Ni2, Ni3, Fe1, Fe2, P1, P2, O1, O2, O3, O4, O5, O6, O7 and O8, a coarser mesh of k-points may change the gradient by up to a quarter, or by 0.04 × 10²¹ V/m² where it is small.", "At Sb the asymmetry comes out as 0.00, with Vzz along c, and 121Sb's coupling and highest NQR line as 0.398 and 0.119 MHz. Only Vzz is given as a value, and it shows only that the gradient is near zero, since in a metal so small a one may be mostly the k-mesh's noise.", "Where the asymmetry is near 1, Vzz's sign and axis say little.", "The remaining notes are on the crystal's structure and ground state.", "The magnetic order is undecided, since the lowest states are too close to rank with confidence.", "The electrons with a U may settle in several states, and this is the lowest that a search found in this cell.", "The ground state's Fermi level lies about 0.1 eV below a gap of about 1.1 eV, with 1 hole between them for every 36 atoms.", "The crystal comes out as a metal with its U, which suits insulators: a U favours moments, and an order of charges or orbitals that would open a gap can be missed."]}, "run_times": {"this_property": ["Our DFT code, r²SCAN+U single point with electric field gradients, 2 runs (36 atoms, spin-polarised): 2.0 min (5×5×5 k-mesh) and 3.9 min (6×6×6 k-mesh) on 16 vCPUs (Intel Xeon).", "Our DFT code, r²SCAN+U single point (36 atoms, 6×6×6 k-mesh, spin-polarised): 3.8 min on 16 vCPUs (Intel Xeon).", "Together these used 2.6 vCPU-hours."]}}